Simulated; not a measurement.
{"molecule": "ZnEtPh", "what": "The cross section and rate for the ionisation of ethyl(phenyl)zinc by electrons, with its polarisability, in the gas", "formula": "C8H10Zn", "ligands": {"Et": "ethyl", "Ph": "phenyl"}, "about": "Each species is calculated as one molecule in vacuum, in its lowest form found. Molecules are chosen to fill series, and some have never been made.", "series": ["The ions of ZnPhX, in the gas", "The ions of ZnEtX, in the gas", "The ions of ZnEt₂₋ₙPhₙ, in the gas"], "method": {"structure": "The lowest form found of the neutral, a singlet, from starts that the learned potential OrbMol-v2 proposed. It was relaxed in ωB97X-D3(BJ), in PySCF.", "cross_section": "The binary-encounter-Bethe (BEB) model of Kim and Rudd (Phys. Rev. A 50, 3954), a formula with no fitted constant, on the binding and kinetic energies of Hartree–Fock orbitals from PySCF 2.15.1. Those are in def2-TZVP. The level with the largest share (100%) of the orbital that ωB97X-D3(BJ)'s ion lacks is moved to ωB97M-V's vertical ionisation energy, as is any that lies above that, and the others keep Hartree–Fock's energies, which are often too deep. The rates depend strongly on those levels, so they're rougher than the peak. It's the total over all the ions that a collision gives, but leaves out excitation followed by autoionisation. Orbitals of like energies are listed together. Atoms beyond Ne have that basis uncontracted, and SBKJC core potentials, after Huo and Kim (Chem. Phys. Lett. 319, 576). Ionisation from those cores is left out.", "on_G₀W₀'s_levels": "The same sum, on ωB97X-D3(BJ)'s orbitals in that basis, with their binding energies from PySCF's G₀W₀ (density-fitted, by analytic continuation), and with no level moved. Each estimates a band of the photoelectron spectrum, without spin–orbit coupling, though beyond about 20 eV a real band often breaks up into satellites. Levels that DFT puts deeper than 40 eV only keep DFT's energies, and are marked so. A level's make-up is Löwdin's, in the free atoms' orbitals.", "dipole_and_polarisability": "ωB97M-V without its VV10 term, in PySCF, with all electrons in x2c-TZVPPall and diffuse functions. The polarisability is the electronic part alone, from the dipole in small static fields."}, "checks_against_measurements": ["On 13 measured peak cross sections of main-group molecules (etchants, CO2 and halides of Si, Ga, Ge and Sn), BEB on Hartree–Fock's levels is off by a mean of 1.54 Å² (20.6%), and it misses the limits that were set beforehand (20% in values, 50% in their differences, and 85% of those with the right sign). Its mean signed error is -9.8%, and its largest is 3.71 Å². Its differences between related molecules are 38% off, and 10 of the 11 that are clearly not zero have the right sign. On those 13, BEB on G₀W₀'s levels is off by 22.7%, and misses the limits too. On 7 more (alcohols, oxides of nitrogen and C2H2), which are too few to judge, the two are off by 12.5% and 20.6%, or 16.1% and 19.5% with a rough value for SiMe4.", "The rates, and the cross sections away from the peak, aren't checked.", "On 240 measured photoelectron bands up to 20 eV, of 50 small closed-shell molecules with no metal (matched in order), G₀W₀ is off by a mean of 0.24 eV (1.6%) and at most 1.0 eV, which passes the limit of 3% that was set beforehand. On 58 measured first bands of closed shells, many with heavy atoms, G₀W₀ is off by a mean of 0.15 eV (1.3%) and at most 0.5 eV, which passes the limit of 3% that was set beforehand. Radicals' aren't checked.", "On 16 measured polarisabilities (of hydrides, halides, three metallocenes and OsO4), ωB97M-V is off by a mean of 0.31 Å³ (3.6%), which passes the limit of 6% that was set beforehand, as do its trends. It had no case like this one, so this counts as unchecked."], "vertical_ionisation_energy_eV": {"ωB97M-V": 8.86, "PBE0-D3(BJ)": 8.58, "r²SCAN-D4": 8.38, "B2GP-PLYP-D3(BJ)": 8.92}, "Hartree–Fock_orbitals_[binding_eV,kinetic_eV,electrons]": [[8.9, 28.0, 4, "moved to the ionisation energy"], [9.7, 34.4, 2], [11.4, 38.5, 2], [12.9, 29.1, 2], [13.1, 37.5, 2], [13.3, 25.1, 2], [13.5, 32.5, 2], [14.7, 36.1, 2], [15.2, 28.3, 2], [15.6, 32.2, 2], [15.8, 26.7, 2], [16.5, 41.2, 2], [16.7, 36.3, 2], [18.7, 31.5, 2], [20.6, 210.9, 2], [21.2, 282.2, 4], [21.4, 302.2, 4], [21.8, 48.8, 2], [22.1, 61.9, 2], [22.5, 90.1, 2], [27.1, 40.4, 6], [30.9, 39.1, 2], [105.9, 151.2, 6], [158.2, 79.2, 2], [305.3, 435.9, 16]], "BEB_cross_section_Å²": {"10 eV": 0.481, "12 eV": 1.58, "15 eV": 3.72, "20 eV": 8.09, "30 eV": 14.5, "50 eV": 19.9, "70 eV": 21.0, "100 eV": 20.5, "200 eV": 16.5, "500 eV": 9.97, "1000 eV": 6.16}, "its_peak": {"eV": 74, "Å²": 21.1}, "BEB_rate_coefficient_for_Maxwellian_electrons_m³_per_s": {"kT = 2 eV": {"value": 7.9e-16, "with_the_methods'_highest_and_lowest_ionisation_energies": [7.6e-16, 9.9e-16]}, "kT = 3 eV": {"value": 5.4e-15, "with_the_methods'_highest_and_lowest_ionisation_energies": [5.3e-15, 6.3e-15]}, "kT = 5 eV": {"value": 3.1e-14, "with_the_methods'_highest_and_lowest_ionisation_energies": [3.1e-14, 3.4e-14]}, "kT = 10 eV": {"value": 1.5e-13, "with_the_methods'_highest_and_lowest_ionisation_energies": [1.5e-13, 1.6e-13]}}, "on_G₀W₀'s_levels": {"G₀W₀_levels_[binding_eV,kinetic_eV,electrons,make-up]": [[9.0, 30.9, 4, "98% C 2p"], [9.1, 36.5, 2, "79% C 2p"], [10.8, 41.9, 2, "56% C 2p, 26% Zn 4s"], [11.9, 39.5, 2, "67% C 2p, 31% H 1s"], [12.3, 26.9, 2, "94% C 2p"], [12.3, 31.4, 2, "53% C 2p, 45% H 1s"], [12.6, 38.4, 2, "76% C 2p"], [13.3, 42.7, 2, "68% C 2p, 21% H 1s"], [14.2, 33.2, 2, "72% C 2p, 25% H 1s"], [14.3, 39.4, 2, "62% C 2p, 27% H 1s"], [14.7, 45.4, 4, "76% C 2p"], [15.1, 46.0, 2, "44% C 2p, 35% H 1s"], [16.3, 231.5, 2, "74% Zn 3d"], [16.6, 284.1, 8, "93% Zn 3d"], [17.0, 67.1, 2, "54% C 2p, 21% H 1s"], [19.2, 41.2, 4, "50% C 2p, 30% C 2s"], [19.9, 44.7, 2, "37% C 2s, 33% H 1s"], [23.2, 43.0, 4, "60% C 2s, 28% C 2p"], [23.7, 36.4, 2, "61% C 2s, 29% H 1s"], [26.0, 39.7, 2, "72% C 2s"], [90.3, 150.6, 6, "100% Zn 3p", "DFT's"], [137.5, 78.8, 2, "99% Zn 3s", "DFT's"], [279.4, 435.5, 16, "99% C 1s", "DFT's"]], "BEB_cross_section_Å²": {"10 eV": 0.487, "12 eV": 1.63, "15 eV": 4.28, "20 eV": 9.24, "30 eV": 16.4, "50 eV": 22.1, "70 eV": 23.4, "100 eV": 22.8, "200 eV": 18.4, "500 eV": 11.2, "1000 eV": 6.9}, "its_peak": {"eV": 74, "Å²": 23.4}, "BEB_rate_coefficient_for_Maxwellian_electrons_m³_per_s": {"kT = 2 eV": 8.5e-16, "kT = 3 eV": 6e-15, "kT = 5 eV": 3.5e-14, "kT = 10 eV": 1.7e-13}, "agreement": "Its first level, at 8.95 eV, is 1% above ωB97M-V's vertical ionisation energy. Its peak is 11% above that on Hartree–Fock's levels, and its rate at kT = 3 eV is 12% above theirs."}, "in_ωB97M-V": {"dipole_moment_D": 0.29, "mean_polarisability_Å³": 18.2}, "atoms_in_ωB97X-D3(BJ)_Å": "Zn 0.000 0.000 0.000; C 1.695 1.758 1.653; C 0.236 1.459 1.271; H 1.774 2.593 2.371; H 2.185 0.887 2.121; H 2.303 2.032 0.775; H -0.233 2.366 0.847; H -0.351 1.228 2.179; C -0.828 -1.237 -2.526; C -0.997 -2.277 -3.444; C -0.570 -3.567 -3.122; C 0.024 -3.808 -1.881; C 0.188 -2.761 -0.971; C -0.232 -1.449 -1.268; H -1.174 -0.236 -2.809; H -1.463 -2.081 -4.414; H -0.700 -4.384 -3.838; H 0.362 -4.816 -1.623; H 0.658 -2.983 -0.006", "run_times": ["ωB97X-D3(BJ) relaxations of a neutral species, with its vibrations, and its single points in four functionals and with spin–orbit coupling, and its ions at that structure, its Hartree–Fock orbitals and its dipole in small fields, in PySCF (19 atoms): 1,151 s on 8 vCPUs (AMD EPYC).", "ωB97X-D3(BJ) single points of a neutral and its cation, with the neutral's Hartree–Fock orbitals and G0W0 levels, in PySCF (19 atoms): 141 s on 8 vCPUs (AMD EPYC)."]}